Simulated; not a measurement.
{"formula": "Na3Tl3MgCl8", "space_group": "R-3m", "property": "refractive index and optical absorption", "method": {"name": "r²SCAN+rVV10 by independent particles, moved to HSE06's gap, without excitons, local fields, phonons or spin–orbit coupling", "program": "dft", "known_error": "In our tests on 54 crystals with direct gaps over 1.2 eV, it missed the refractive index measured below the gap by 3% on average, while Abbe numbers were about a quarter too high, and absorption near the edge was often only half the measured."}, "notes": ["If p, d or f levels of Tl form a band edge, spin–orbit coupling mixes them, which can brighten a weak or forbidden transition, though not one that parity forbids, and can shrink the spread between polarisations.", "The onsets share the error of HSE06's gap. In our tests on ten halides of Tl or Pb, HSE06 without spin–orbit coupling missed the measured gap by 0.3 eV on average, either way.", "In our tests on five halides of Tl or Pb, HSE06's gap with the coupling was 0.4 to 1.0 eV narrower than the measured one.", "Coordinates of k are in the reciprocal axes of the conventional cell.", "The remaining notes are on the crystal's structure and ground state.", "Without spin–orbit coupling, the gap in r²SCAN+rVV10 of a halide of Tl or Pb is typically about 10% too narrow.", "With spin–orbit coupling a gap in r²SCAN+rVV10 is usually too narrow, so it needn't be nearer the real one than the gap without."], "caution": "Some of these results are doubtful; see the notes after them.", "values": {"refractive_index_at_long_wavelengths": 1.81, "electronic_permittivity": 3.29, "refractive_index_at_589_nm": 1.86, "refractive_index_at_589_nm_by_polarisation": {"across c": 1.83, "along c": 1.91}, "birefringence_at_long_wavelengths": 0.071, "birefringence_at_589_nm": 0.077, "abbe_number": 26, "onset_of_direct_absorption_at_1_per_μm_eV": 4.63, "onset_above_band_gap_eV": 0.85, "onset_of_direct_absorption_at_10_per_μm_eV": 4.75, "direct_absorption_at_589_nm_per_μm": 0, "efficiency_of_an_ideal_solar_cell_0.5_μm_thick_by_direct_absorption_percent": 0.0}, "structure": {"cell": {"a": 7.976, "c": 22.165}, "sites": [["Na", "9d", 0.5, 0, 0.5], ["Tl", "9e", 0.5, 0, 0], ["Mg", "3b", 0, 0, 0.5], ["Cl", "6c", 0, 0, 0.2359], ["Cl", "18h", 0.152, 0.848, 0.5644]], "relaxed_in": "r²SCAN+rVV10", "starting_structure": "a calculated one from the Alexandria database"}, "ground_state": {"method": "r²SCAN+rVV10", "program": "dft", "energy_above_hull_meV_per_atom": 40, "magnetic_order": "none"}, "notes_on_the_results": {"notes": ["Every transition is moved up by 0.58 eV, which makes the least direct gap 4.21 eV, as in HSE06. The band gap in HSE06 is 3.78 eV, and without phonons nothing is absorbed between the two.", "The transition across r²SCAN+rVV10's least direct gap, at the zone-boundary point k = (0, 0, 1.5), is forbidden or nearly so: its Kane energy 2|p|²/m is under 0.01 eV. The first transition at that point whose mean Kane energy is 1 eV or more lies 0.93 eV higher.", "Direct absorption that is under 1 per μm, but can still matter in a thick piece, begins at the least direct gap of 4.21 eV.", "Some polarisation reaches 1 per μm at 4.62 eV, and at 4.86 eV all of them do, a spread of 0.24 eV. By axis, it is first reached at 4.62 eV across c and 4.86 eV along c.", "Up to 11 eV, the mean ε₂, smoothed by 0.1 eV, has peaks of 3.5 at 6.1 eV, 4.5 at 7.2 eV and 3.8 at 10.2 eV.", "Spin–orbit coupling, which is left out, narrows the least direct gap by 0.20 eV, and may move the onsets by as much."]}, "run_times": {"this_property": ["HSE06 single point with band energies (15 atoms, 16 k-points, bands at 2 k-points): 25 s on 16 vCPUs (Intel Xeon).", "r²SCAN+rVV10 single point with independent-particle optics (15 atoms, 50 k-points, 139 bands, k·p interpolation between the k-points): 48 s on 4 vCPUs (Intel Xeon).", "r²SCAN+rVV10 single point with independent-particle optics (15 atoms, 50 k-points, 1 k-point for the optics, 36 empty bands): 28 s on 4 vCPUs (Intel Xeon).", "Together these used 12 vCPU-minutes."]}}